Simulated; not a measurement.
{"formula": "La2CrRh3As4", "space_group": "P-4m2", "property": "magnetic ground state among collinear orders", "method": {"name": "r²SCAN", "program": "dft", "known_error": "On metals of V to Ni other than oxides and halides in our tests, it told rightly whether a magnet has a net moment or is an antiferromagnet in 82 of 96, made strong magnets' net moments 14% too large on average, and gave moments to 13 of 22 that have no magnetic order. Its competing phases and elements may have used any of our builds. Put on one zero, their energies agreed within 0.13 meV per atom in nine of ten, but about one magnetic run in fifty ended in another state."}, "notes": ["The moments are spins alone, and a site's is that within a sphere whose radius is about 0.4 of its atom's shortest bond.", "A label such as Rh1 counts that element's sites, in the structure's order.", "The polarisation is averaged over about 0.1 eV.", "Moments that are too large can reverse the polarisation's sign, as they do in iron.", "r²SCAN puts the magnetic metals Cr, Fe and Co too low in energy beside many of their compounds, so one that has been made can seem unstable, most of all where that element is among its competing phases.", "In our tests r²SCAN made most magnetic metals' net moments too large, a few by over half. A weak moment can be several times too large, and even a large one may not be real."], "caution": "Some of these results are doubtful; see the notes after them.", "values": {"magnetic_order": "ferromagnetic", "kind_of_order_is_decided_in_this_method": false, "net_moment_μB_per_formula_unit": 3.01, "magnetisation_T": 0.19, "site_moments_μB": {"La": 0.03, "Cr": 3.2, "Rh1": -0.37, "Rh2": -0.05, "As3": -0.1}, "spin_polarisation_at_fermi_level_percent": 5, "list_of_orders": [{"order": "parallel spins", "energy_meV_per_magnetic_atom": 0}, {"order": "spins opposed in none of the Cr–Cr pairs at 4.33 Å and all at 10.10 Å", "energy_meV_per_magnetic_atom": 2.0}, {"order": "spins opposed in 1/4 of the Cr–Cr pairs at 4.33 Å and none at 10.10 Å", "energy_meV_per_magnetic_atom": 4.3}, {"order": "spins opposed in half of the Cr–Cr pairs at 4.33 Å and none at 10.10 Å", "energy_meV_per_magnetic_atom": 7.0}, {"order": "spins opposed in all of the Cr–Cr pairs at 4.33 Å and none at 10.10 Å", "energy_meV_per_magnetic_atom": 147}]}, "structure": {"cell": {"a": 4.328, "c": 10.1}, "sites": [["La", "2g", 0, 0.5, 0.2599], ["Cr", "1a", 0, 0, 0], ["Rh", "1b", 0.5, 0.5, 0], ["Rh", "2g", 0, 0.5, 0.6138], ["As", "1c", 0.5, 0.5, 0.5], ["As", "1d", 0, 0, 0.5], ["As", "2g", 0, 0.5, 0.8612]], "relaxed_in": "r²SCAN", "starting_structure": "a calculated one from the Alexandria database"}, "ground_state": {"method": "r²SCAN", "program": "dft", "energy_above_hull_meV_per_atom": 24}, "notes_on_the_results": {"notes": ["By their coarse meshes of k-points, the list's energies can be several meV off.", "The magnetic order is undecided, since the lowest states are too close to rank with confidence. One of them has opposed spins and no net moment, and the values are for another. The opposed moments on Rh are too small to count in the order's name, and over 0.5 μB they would make it ferrimagnetic.", "This is the lowest state found from eight collinear starts. The list's distances and energies, per Cr, are from rougher runs with fewer k-points, on the structure relaxed from parallel spins. With the full k-points, and relaxed only where that promised a gain, the best other state lies 2.0 meV per Cr higher. The list leaves out further states, from +13.8 up."]}}